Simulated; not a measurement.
{"reaction": "AlMe2Br → AlMeBr + Me", "what": "Loss of Me from bromodimethylaluminium as a radical, in the gas", "ligands": {"Me": "methyl"}, "about": "Each species is calculated as one uncharged molecule in vacuum, in its lowest form found, whatever its form in a real solid, liquid or vapour. Molecules are chosen to fill series, and some have never been made.", "series": ["Loss of Me from MMe2Br as a radical, in the gas", "Loss of X from AlBrX2 as a radical, in the gas", "Loss of Me from AlMe2Z as a radical, in the gas"], "method": {"program": "The DFT code, in Gaussian basis sets, with all electrons and scalar relativity (X2C).", "structures": "Shapes, conformers and spins were searched with the learned potential OrbMol-v2. The lowest few of each spin were then relaxed in PBE0-D3(BJ), which also gave the harmonic vibrations. That used x2c-TZVPPall on C and H, and the energies' basis on other atoms.", "energies": "Single points on those structures, each with a search for lower electronic states, in x2c-TZVPPall (quadruple zeta from K on) with added diffuse functions, and with no counterpoise correction. Open shells are unrestricted, and so is a singlet where that lowers it. Each species has the spin that is lowest in ωB97M-V, which is the main method. ωB97M(2) is a double hybrid.", "CCSD(T)": "On restricted Hartree–Fock orbitals, in x2c-TZVPPall, plus MP2's change on going to x2c-QZVPPall with added diffuse functions. Hf to Hg instead have cc-pwCVTZ-PP and cc-pwCVQZ-PP, with core potentials. The valence is correlated, with any shells just under it, and the rest is frozen. It isn't extrapolated to a complete basis.", "thermal_terms": "An ideal gas at 1 bar, of rigid rotors with PBE0-D3(BJ)'s unscaled harmonic vibrations. The entropy of modes under about 100 cm⁻¹ is damped by Grimme's formula. Only one conformer counts, so entropies and free energies of floppy molecules are rough. All the methods share these terms, and the spin–orbit shift.", "charges_and_bond_orders": "Intrinsic charges and spin populations come from the DFT code's own form of intrinsic atomic orbitals, and bond orders are Wiberg–Mayer indices in similar orbitals.", "spin_orbit_coupling": "Only degenerate radicals' first-order lowering is counted, from their PBE0 orbitals, or for a free atom from the DFT code's built-in PBE atom."}, "check_against_measurements": "This reaction counts as unchecked, as the check had too few cases like it. On 36 measured main-group bond enthalpies (nearly all to H, halogens or alkyls, and none of them to Ga or In), ωB97M-V is off by a mean of 10 kJ/mol (3.1%), and passes the marks that were set beforehand.", "check_of_the_search": "Of 139 random reactions that were searched again, with 2.5 times the effort and other random starts, 0 of 263 species and 2 of 32 saddles came out over 4 kJ/mol lower. The largest fall in a barrier was 41 kJ/mol (13%). The reaction enthalpies moved by a mean of 0.1 kJ/mol (0.04%). That leaves out 1 whose repeat hadn't ended.", "products_less_reactants": {"enthalpy_at_298_K_kJ_per_mol": {"ωB97M-V": 352.9, "PBE0-D3(BJ)": 330.0, "r²SCAN-D4": 317.1, "ωB97M(2)": 349.1, "CCSD(T)": 342.9}, "agreement": "The 5 values agree on its sign. They span 36 kJ/mol, or 10% of ωB97M-V's.", "its_parts_kJ_per_mol": {"ωB97M-V electronic energy": 365.6, "spin–orbit shift": 0.0, "PBE0-D3(BJ) zero-point energy": -16.4, "heating to 298 K": 3.7}, "PBE0-D3(BJ)_entropy_at_298_K_J_per_mol_K": 150, "ωB97M-V_Gibbs_energy_at_1_bar_kJ_per_mol": {"298 K": 308, "500 K": 276, "700 K": 245}, "D3(BJ)_dispersion's_part_of_PBE0's_value_kJ_per_mol": 4.8}, "the_broken_bond_in_PBE0-D3(BJ)": {"ligand": "Me", "distances_Å": {"Al–C": 1.942}, "bond_order": 0.83, "relaxed_force_constant_N_per_m": 237, "ligand's_intrinsic_charge_e": -0.37, "ligand's_Bader_charge_e": -0.73, "electronic_energy_to_part_the_unrelaxed_fragments_kJ_per_mol": 380, "their_relaxation_afterwards_kJ_per_mol": {"the rest": -1, "the ligand": -37}}, "ceilings_on_the_rate": {"method": "A rough ceiling, as no path was searched: the equilibrium constant, times the rate at which the two products would rejoin if every collision of hard spheres 5 Å across did so, and at most kT/h. A barrier to rejoining, a change of spin or the need to line up makes the real rate lower, perhaps by powers of ten. It's the forward rate alone, in the high-pressure limit, so a small molecule at a reactor's pressure can be far slower, and a surface far faster. The rates aren't checked against measurements, and an error of 10 kJ/mol changes one 8-fold at 300 °C. The methods share their entropies, whose error can be tenfold too, and isn't in the spread.", "200 °C": {"log10_of_the_rate_per_s": {"ωB97M-V": -21.0, "PBE0-D3(BJ)": -18.4, "r²SCAN-D4": -17.0, "ωB97M(2)": -20.6, "CCSD(T)": -19.9}, "spread_across_methods_in_powers_of_ten": 4.0, "in_ωB97M-V": {"set_by": "the products' parting", "ΔH_kJ_per_mol": 353, "log10_of_the_prefactor_of_exp(−ΔH/RT)_per_s": 18.0}}, "300 °C": {"log10_of_the_rate_per_s": {"ωB97M-V": -14.2, "PBE0-D3(BJ)": -12.1, "r²SCAN-D4": -10.9, "ωB97M(2)": -13.8, "CCSD(T)": -13.3}, "spread_across_methods_in_powers_of_ten": 3.3, "in_ωB97M-V": {"set_by": "the products' parting", "ΔH_kJ_per_mol": 352, "log10_of_the_prefactor_of_exp(−ΔH/RT)_per_s": 17.9}}, "400 °C": {"log10_of_the_rate_per_s": {"ωB97M-V": -9.4, "PBE0-D3(BJ)": -7.6, "r²SCAN-D4": -6.6, "ωB97M(2)": -9.1, "CCSD(T)": -8.6}, "spread_across_methods_in_powers_of_ten": 2.8, "in_ωB97M-V": {"set_by": "the products' parting", "ΔH_kJ_per_mol": 351, "log10_of_the_prefactor_of_exp(−ΔH/RT)_per_s": 17.9}}}, "species": [{"species": "AlMe2Br", "name": "bromodimethylaluminium", "formula": "C2H6AlBr", "spin": "singlet", "starts_relaxed": {"by the learned potential": 16, "by DFT, until clearly higher": 1}, "in_PBE0-D3(BJ)": {"bonds_to_the_centre": [{"ligand": "Me", "count": 2, "distances_Å": {"Al–C": 1.942}, "bond_order": 0.83, "relaxed_force_constant_N_per_m": 237, "ligand's_intrinsic_charge_e": -0.37}, {"ligand": "Br", "count": 1, "distances_Å": {"Al–Br": 2.271}, "bond_order": 1.0, "relaxed_force_constant_N_per_m": 194, "ligand's_intrinsic_charge_e": -0.33}], "angles_degrees": {"Br–Al–C": [117], "C–Al–C": [126]}, "centre's_charge_e": {"intrinsic": 1.07, "Bader": 2.29}, "dipole_moment_D": 2.14, "highest_filled_level_eV": -7.76, "orbital_gap_eV": 6.97, "zero_point_energy_kJ_per_mol": 189.0, "entropy_at_298_K_J_per_mol_K": 362, "strongest_harmonic_infrared_bands_[cm⁻¹,km/mol]": [[360, 38], [687, 55], [723, 92], [746, 158], [1219, 46]], "atoms_Å": "Al 0.000 0.000 0.000; C -1.172 -0.547 -1.448; H -1.976 -1.202 -1.109; H -0.615 -1.059 -2.238; H -1.633 0.333 -1.908; C 1.740 0.838 -0.199; H 2.164 0.688 -1.195; H 2.450 0.464 0.542; H 1.656 1.918 -0.037; Br -0.742 -0.313 2.123"}}, {"species": "AlMeBr", "name": "bromo(methyl)aluminium", "formula": "CH3AlBr", "spin": "doublet", "⟨S²⟩_in_ωB97M-V": 0.752, "starts_relaxed": {"by the learned potential": 24, "by DFT, until clearly higher": 3}, "in_PBE0-D3(BJ)": {"bonds_to_the_centre": [{"ligand": "Me", "count": 1, "distances_Å": {"Al–C": 1.963}, "bond_order": 0.88, "relaxed_force_constant_N_per_m": 204, "ligand's_intrinsic_charge_e": -0.34}, {"ligand": "Br", "count": 1, "distances_Å": {"Al–Br": 2.283}, "bond_order": 1.06, "relaxed_force_constant_N_per_m": 182, "ligand's_intrinsic_charge_e": -0.32}], "angles_degrees": {"Br–Al–C": [116]}, "centre's_charge_e": {"intrinsic": 0.66, "Bader": 1.5}, "centre's_intrinsic_spin_population": 0.78, "dipole_moment_D": 2.04, "highest_filled_level_eV": -5.77, "orbital_gap_eV": 3.21, "zero_point_energy_kJ_per_mol": 94.4, "entropy_at_298_K_J_per_mol_K": 317, "strongest_harmonic_infrared_bands_[cm⁻¹,km/mol]": [[374, 55], [616, 45], [682, 39], [1179, 4], [1434, 7]], "atoms_Å": "Al 0.000 0.000 0.000; C -0.757 0.384 -1.770; H -1.841 0.240 -1.730; H -0.350 -0.330 -2.491; H -0.545 1.396 -2.114; Br -0.379 -2.093 0.827"}}, {"species": "Me", "name": "methyl radical", "formula": "CH3", "smiles": "[CH3]", "spin": "doublet", "⟨S²⟩_in_ωB97M-V": 0.753}], "run_times": ["search over shapes, conformers and spins, with the learned potential OrbMol-v2, 3 runs (4 to 10 atoms): 14 to 27 s each on 4 vCPUs (AMD EPYC, Intel Xeon).", "PBE0-D3(BJ) relaxations and vibrations, in the DFT code, 3 runs (4 to 10 atoms): 14 to 159 s each on 4 vCPUs (AMD EPYC, Intel Xeon).", "single points in four functionals, with PBE0's charges and bond orders, in the DFT code, 3 runs (4 to 10 atoms): 15 to 77 s each on 4 vCPUs (AMD EPYC).", "CCSD(T) in a triple-zeta basis, and MP2 in a quadruple-zeta one, in the DFT code, 2 runs (6 to 10 atoms): 40 to 43 s each on 8 vCPUs (AMD EPYC).", "CCSD(T) in a triple-zeta basis, and MP2 in a quadruple-zeta one, in the DFT code (4 atoms): 4 s on 4 vCPUs (AMD EPYC).", "PBE0-D3(BJ) single points of the two unrelaxed fragments, in the DFT code (6 atoms): 9 s on 4 vCPUs (AMD EPYC)."]}